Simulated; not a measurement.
{"formula": "Sr2ZnWO6", "space_group": "Fm-3m", "property": "relaxed structure and formation energy", "method": {"name": "r²SCAN", "program": "dft", "known_error": "On oxides and halides in our tests, it missed measured formation enthalpies by 0.07 eV per atom and volumes by 1% on average. Its competing phases and elements may have used one too. Put on one zero, their energies agreed within 0.13 meV per atom in nine of ten, but about one magnetic run in fifty ended in another state."}, "notes": ["The values with spin–orbit coupling rest on a further run, with no atom moved. All the others leave it out.", "The hull is built from a list of measured and predicted phases of these elements, in the same method. Most of those were relaxed by a learned potential and then loosely by DFT, which in a few left the potential's cell as it was.", "In our tests the cohesive energies of 22 transition metals missed by 0.4 eV per atom on average, and a compound carries its elements' errors in proportion.", "The formation energy is relative to fcc Sr (ferromagnetic in r²SCAN, unlike the real metal; the moments lower that metal by about 8 meV per Sr atom), hcp Zn, bcc W and O₂ molecules.", "A real form can lie above another if it is made at high pressure or temperature. DFT can also misrank two forms, as r²SCAN puts rutile above anatase, and hcp Co above bcc.", "In a wide-gap oxide of Ti, V, Nb, Ta, Mo or W, the gap in r²SCAN is typically 0 to 15% below the measured edge of absorption, by our tests.", "With spin–orbit coupling a gap in r²SCAN is usually too narrow, so it needn't be nearer the real one than the gap without."], "caution": "Some of these results are doubtful; see the notes after them.", "structure": {"cell": {"a": 7.944}, "sites": [["Sr", "8c", 0.25, 0.25, 0.25], ["Zn", "4a", 0, 0, 0], ["W", "4b", 0.5, 0.5, 0.5], ["O", "24e", 0.2594, 0, 0]], "relaxed_in": "r²SCAN", "before_relaxation": {"source": "a calculated one from the Materials Project", "space_group": "Fm-3m", "cell": {"a": 8.071}, "sites": [["Sr", "8c", 0.25, 0.25, 0.25], ["Zn", "4a", 0, 0, 0], ["W", "4b", 0.5, 0.5, 0.5], ["O", "24e", 0.259, 0, 0]]}}, "values": {"formation_energy_eV_per_atom": -2.697, "energy_above_hull_meV_per_atom": 12, "cohesive_energy_eV_per_atom": 5.7, "band_gap_eV": 3.28, "gap_is_direct": false, "least_direct_gap_eV": 3.57, "density_g_per_cm3": 6.9, "volume_Å3_per_atom": 12.53, "magnetic_order": "none", "formation_energy_with_spin_orbit_eV_per_atom": -2.691, "band_gap_with_spin_orbit_eV": 3.17, "least_direct_gap_with_spin_orbit_eV": 3.37, "dimensions_of_bonding": 3, "is_polar": false, "nearest_neighbours_Å": {"W–O": 1.91, "Zn–O": 2.06, "Sr–O": 2.81}, "neighbours": {"Sr": "12 O at 2.81 Å [SrO₁₂ cuboctahedron]", "Zn": "6 O at 2.06 Å [ZnO₆ octahedron]", "W": "6 O at 1.91 Å [WO₆ octahedron]", "O": "1 W at 1.91 Å, 1 Zn at 2.06 Å (W–O–Zn 180°) and 4 Sr at 2.81 Å"}, "shortest_distances_of_other_pairs_Å": {"Sr–Zn": 3.44, "Sr–W": 3.44, "Sr–Sr": 3.97, "Zn–W": 3.97}, "lowest_mixture_of_other_formulas": [{"formula": "Sr2WO5", "space_group": "C2/m", "share_of_atoms": 0.8, "formation_energy_eV_per_atom": -2.97, "structure_is_from": "our own calculations"}, {"formula": "ZnO", "space_group": "P6_3mc", "share_of_atoms": 0.2, "formation_energy_eV_per_atom": -1.636, "structure_is_from": "the Materials Project"}], "energy_above_that_mixture_meV_per_atom": 7}, "measured": ["Measured: volume 12.59 Å³/atom (diffraction)."], "notes_on_the_results": {"notes": ["A learned potential took the relaxation's first steps, and DFT finished it. Its relaxation looked for no distortion of lower symmetry, except any that an order of spins or orbitals brings. A separate calculation of its harmonic phonons, in the same method, gave an imaginary mode. That may mean that the crystal would distort at 0 K. These values are for the structure as given.", "Through its 12 O, Sr shares faces with 6 Sr, 4 Zn and 4 W, and corners with 12 Sr. Through its 6 O, Zn shares faces with 8 Sr, and corners with 6 W. Through its 6 O, W shares faces with 8 Sr, and corners with 6 Zn.", "The crystal lies 12 meV per atom above another structure of this formula, a measured one (COD 1563083) in space group P2_1/c. That structure has a formation energy of −2.708 eV per atom and 12.5 Å³ per atom, and is listed with 20 atoms in its primitive cell. On its own mesh of k-points, that structure's gap is 3.5 eV in r²SCAN.", "The relaxed crystal is itself among the listed phases, one from the Materials Project, and the Materials Project or the COD lists a sample in its space group.", "No moments survive from a start with parallel spins.", "The band gap is indirect, from L to X. The least direct gap lies at L."]}, "run_times": {"relaxation_and_ground_state": ["The learned potential PET-MAD, first guess at the structure, which DFT may not use (10 atoms): 14 s on 4 vCPUs (Intel Xeon).", "r²SCAN single point, 3 runs (10 atoms): from 6 s (4×4×4 k-mesh, spin-polarised) to 8 s (7×7×7 k-mesh) on 4 vCPUs (AMD EPYC), summing to 20 s.", "r²SCAN relaxation (10 atoms, 4×4×4 k-mesh, 4 steps): 6 s on 4 vCPUs (AMD EPYC).", "r²SCAN single point with band energies, 2 runs (10 atoms, 4×4×4 k-mesh): 7 s (bands at 34 k-points) and 7 s (bands at 21 k-points) on 4 vCPUs (AMD EPYC).", "r²SCAN+SOC single point with band energies (10 atoms, 4×4×4 k-mesh, bands at 8 k-points): 11 s on 4 vCPUs (AMD EPYC).", "r²SCAN+SOC single point with band energies (10 atoms, 4×4×4 k-mesh, with a search for the band edges over many further k-points): 6 s on 16 vCPUs (AMD EPYC).", "Together these used 5.9 vCPU-minutes."]}}